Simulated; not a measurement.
{"formula": "CaCeAg2Cl8", "space_group": "P2/m", "property": "orbital make-up of the electronic states", "method": {"name": "r²SCAN+rVV10, with Löwdin's projections of the states", "program": "our DFT code", "known_error": "In our tests on 61 crystals, our DFT code and VASP agreed within 0.05 eV on a centre and 1 point on a share nine times in ten, but another choice of orbitals often changes a share by 10 to 60% of itself, and typically moves a centre by 0.1 eV, or by 0.3 for an early metal's d and 0.7 for a metal's p."}, "notes": ["Our DFT code projects the states on free atoms' orbitals, made orthogonal by Löwdin's method, and our own script averages over energy, so counts and shares are approximate.", "A shell's centre is the mean energy of the middle 80% of its filled states, over all its element's atoms, and its marks are the means around their 10% and 90% points. Its count includes its share of the bonds, so a formally empty shell has one too.", "Energies are from the valence-band top, and states are counted down to −12 eV, or −17 for Ce 5d and Cl 3p. A shell may have gaps between its marks, so its centre is a mean and needn't be a level. Weight in a distant band can pull a mark far out, and the centre too.", "The shares of the highest filled and the lowest empty state are means over any states that are degenerate with them. Those within 0.3 eV can differ, since a flatter band nearby can outweigh that state.", "The rest of the states lies in shells that aren't named, such as most elements' outer s, or in no orbital, as between the atoms. Most metals' empty p shells aren't projected on, so their neighbours' counts and shares take in part of that weight.", "The empty d shell of Ca is projected on for the shares, and not for the counts.", "The d shells of Ca and Ce are wide enough to take in part of the neighbours' states, so their weight in the filled states can be too high.", "These states are calculated without spin–orbit coupling, which would split Ce 4f.", "The remaining notes are on the crystal's structure and ground state.", "r²SCAN+rVV10 puts Cu's and Ag's filled d levels too high, so such a compound's gap is typically 1 to 2 eV too narrow, and can close."], "structure": {"cell": {"a": 6.105, "b": 8.142, "c": 6.38, "beta": 92.47}, "sites": [["Ag", "2i", 0, 0.2413, 0], ["Ca", "1g", 0.5, 0, 0.5], ["Ce", "1h", 0.5, 0.5, 0.5], ["Cl", "2m", 0.2403, 0, 0.158], ["Cl", "2n", 0.2371, 0.5, 0.162], ["Cl", "4o", 0.2623, 0.2598, 0.6561]], "relaxed_in": "r²SCAN+rVV10", "starting_structure": "a calculated one from the Alexandria database"}, "values": {"filled_shells": {"Ag 4d": {"electrons_per_atom": 9.9, "centre_eV": -1.91, "lower_mark_eV": -3.6, "upper_mark_eV": -0.5}, "Ce 5d": {"electrons_per_atom": 1.9, "centre_eV": null, "lower_mark_eV": null, "upper_mark_eV": -2.0}, "Ce 4f": {"electrons_per_atom": 1.0, "centre_eV": -1.81, "lower_mark_eV": -3.3, "upper_mark_eV": -0.3}, "Cl 3p": {"electrons_per_atom": 5.5, "centre_eV": -2.82, "lower_mark_eV": -4.1, "upper_mark_eV": -1.1}}, "shares_within_0.3_eV_of_the_valence_band_top_percent": {"Cl 3p": 47, "Ag 4d": 45, "Ce 4f": 5, "Ce 5d": 1, "Ca 3d": 1, "the rest": 2}, "shares_within_0.3_eV_of_the_conduction_band_bottom_percent": {"Ce 4f": 96, "Cl 3p": 3, "Ag 4d": 1}, "shares_of_the_highest_filled_state_percent": {"Cl 3p": 46, "Ag 4d": 39, "Ce 4f": 14, "the rest": 1}, "shares_of_the_lowest_empty_state_percent": {"Ce 4f": 100}}, "ground_state": {"method": "r²SCAN+rVV10", "program": "our DFT code", "energy_above_hull_meV_per_atom": 40, "magnetic_order": "none"}, "notes_on_the_results": {"notes": ["Part of Ce 5d lies far down, among the s bands, which pull its lower mark down to −15.2 eV, and can pull its centre too, which comes out at −5.27 eV, so neither is given as a value."]}, "run_times": {"this_property": ["Our DFT code, r²SCAN+rVV10 single point with density of states, 2 runs (12 atoms, 100 k-points, 567-point k-mesh for the density of states): 31 to 71 s each on 16 vCPUs.", "Of these, the runs added for the analysis of the shells (methods run: r²SCAN+rVV10) used 8.3 vCPU-minutes.", "Of these, the runs added for the analysis of the band edges (methods run: r²SCAN+rVV10) used 19 vCPU-minutes.", "A calculation may also rest on runs that weren't added for it."]}}